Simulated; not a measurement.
{"kind": "a ferroelectric domain wall in a random alloy", "material": "Zn₀.₈₃₃Mg₀.₁₆₇O", "phase": "wurtzite (P6₃mc), whose non-polar parent has flat hexagonal layers. That phase is assumed, and needn't be the stable one, nor switch in practice", "condition": "on its own relaxed lattice", "wall": "180° wall on (10-10), the zigzag inversion boundary IDB*", "method": "Plane-wave PAW DFT at 0 K, with no applied field and no zero-point energy, in the DFT code, whose builds are named with the runs below. The main method is r²SCAN+rVV10, on whose forces the structures were relaxed. The periodic cell has 216 sites and two walls, and is 25 Å long. It holds one random arrangement (number 1), with the guests spread evenly over the planes, and its lattice is the single domain's, relaxed in the host's shape. The wall's energy is the mean of four walls, from two cells in which the domains have changed places, so that the alloy's local preference for either domain cancels. One wall was then put at four places, 2.8 Å apart, which climbing elastic bands join, with the wall held flat, so that all the rows of atoms in one plane reverse together. A wall that moves row by row meets lower barriers. The learned potential PET-MAD proposed starts and steps. It relaxed 6 shaken copies of each single domain, 11 of each place of the wall and several starting paths for each band, and DFT tried the lowest. A copy of a single domain in which a row had reversed wasn't counted, though in a rich alloy one can be lower. The values in r²SCAN, PBEsol, LDA and HSE06 are single points on the main method's structures, stretched as each one's lattice of the pure host is, which tend to agree better than separate relaxations would. In a rich alloy the pure host's stretch leaves the other methods under stress. The DFT code's energies are on a shifted 2×2×1 k-mesh, at a cutoff of 540 eV (510 in HSE06). Its search for lower electronic states was on for each of those points, which were closed shells, without spin.", "numerical_checks": "One arrangement in a small cell is only a sample. Along one series of AlScN the wall's energy strayed from a smooth trend by up to about 20%. Barriers hold only for the cell that is named, since in AlN eight lone defects' effects on one changed by 100% of their mean size, on average, in a cell of twice the area.", "series": ["The 180° wall on (10-10), the zigzag inversion boundary IDB*, in ZnO alloyed with Mg, in arrangement 1, changing the share of its Zn that is replaced", "The 180° wall on (10-10), the zigzag inversion boundary IDB*, in ZnO with about 17% of its Zn replaced, in arrangement 1, changing the guests"], "lab_check": "No measured barrier or binding energy was found, nor any directly measured wall energy, so those are unchecked. The main method met five of six marks on walls' structure and gap, which were set beforehand. At GaN's (10-10) wall one domain's Ga layers lie 7.5 pm along c from the other's N layers, against a measured 8 ± 1 (7% less), and the wall expands by 4.7 pm, against 0 ± 4, which is the miss (1.7% of the planes' spacing; Labat et al., doi:10.1021/acsnano.5b03857). That plane is lower than (11-20), as is seen. The gap there is unchanged within 0.4%, where luminescence suggests a fall of 0.55% (arXiv:1607.04036). That met its mark only barely, so small changes of a gap shouldn't be trusted. In GaN with 31% Sc, the steps between facing columns are 2% larger for the metals, and 15% smaller for N, than those imaged in a film that its authors modelled at that share (arXiv:2312.08645).", "wall_energy_mJ_per_m2": {"r²SCAN+rVV10": 178, "r²SCAN": 162, "PBEsol": 158, "LDA": 181, "HSE06": 142}, "mean_barrier_of_the_three_steps_in_both_directions_mJ_per_m2": {"r²SCAN+rVV10": 232, "r²SCAN": 227, "PBEsol": 224, "LDA": 249, "HSE06": 224}, "agreement": "The methods agree on the sign of the wall's energy, and span 22% of the largest value. The methods agree on the sign of the mean barrier to one step of the wall, and span 10% of the largest value.", "frame": "The wall lies in the xy plane, with the domain A above it and B below, and a step moves it upwards, so that B grows. From the non-polar parent, A's cations are shifted against its anions towards +x, and B's towards −x, and at a 90° wall both towards +z as well. A row is a line of atoms along x.", "steps": [{"band": 1, "cations_in_the_rows_that_reverse": {"Zn": 10, "Mg": 2}, "barrier_upwards_and_downwards_eV": {"r²SCAN+rVV10": [1.408, 1.412], "r²SCAN": [1.389, 1.392], "PBEsol": [1.35, 1.349], "LDA": [1.47, 1.464], "HSE06": [1.387, 1.389]}}, {"band": 2, "cations_in_the_rows_that_reverse": {"Zn": 10, "Mg": 2}, "barrier_upwards_and_downwards_eV": {"r²SCAN+rVV10": [1.481, 1.469], "r²SCAN": [1.46, 1.449], "PBEsol": [1.44, 1.434], "LDA": [1.563, 1.563], "HSE06": [1.447, 1.437]}}, {"band": 3, "cations_in_the_rows_that_reverse": {"Zn": 10, "Mg": 2}, "barrier_upwards_and_downwards_eV": {"r²SCAN+rVV10": [1.463, 1.48], "r²SCAN": [1.444, 1.46], "PBEsol": [1.429, 1.446], "LDA": [1.556, 1.574], "HSE06": [1.434, 1.449]}}], "in_r²SCAN+rVV10": {"lattice_Å": {"a": 3.232, "c": 5.178}, "shift_between_the_domains_as_a_share_of_the_pure_host's": 0.984, "wall's_area_in_the_cell_Å2": 100.4, "pure_host's_wall_energy_mJ_per_m2": 185, "bonds_and_charges": {"about": "An ion's neighbours are the counter-ions within 1.27 times the mean of its three shortest bonds.", "in_a_single_domain": {"Zn": {"ions_by_number_of_neighbours": {"4": 90}, "shortest_mean_longest_bond_Å": [1.959, 1.969, 1.983], "least_and_most_Bader_charge": [1.27, 1.29]}, "O": {"least_and_most_Bader_charge": [-1.6, -1.29]}, "Mg": {"ions_by_number_of_neighbours": {"4": 18}, "shortest_mean_longest_bond_Å": [1.951, 1.959, 1.97], "least_and_most_Bader_charge": [1.74, 1.74]}}, "within_2.9_Å_of_the_walls": {"Zn": {"ions_by_number_of_neighbours": {"4": 40}, "shortest_mean_longest_bond_Å": [1.941, 1.967, 2.037], "least_and_most_Bader_charge": [1.27, 1.29]}, "O": {"least_and_most_Bader_charge": [-1.5, -1.29]}, "Mg": {"ions_by_number_of_neighbours": {"4": 8}, "shortest_mean_longest_bond_Å": [1.94, 1.956, 2.0], "least_and_most_Bader_charge": [1.74, 1.74]}}}}, "gap_on_the_k-mesh,_which_misses_Γ,_in_a_single_domain_and_with_the_walls_eV": {"r²SCAN+rVV10": [2.32, 2.33], "HSE06": [3.55, 3.57]}, "structure_in_r²SCAN+rVV10": {"about": "The atoms within 2.9 Å of the plane where the domains were joined, in Å.", "cell": [[10.357, 0.0, 0.0], [0.0, 9.695, 0.0], [-0.006, 1.622, 25.313]], "atoms": ["Zn -0.266 6.449 -1.897", "O 2.940 6.473 -1.903", "Zn -0.271 0.008 -1.886", "O 2.956 -0.007 -1.889", "Zn -0.249 3.238 -1.876", "O 2.946 3.232 -1.894", "Zn 4.921 6.479 -1.863", "O 8.117 6.462 -1.896", "Mg 4.920 0.006 -1.874", "O 8.109 -0.002 -1.891", "Zn 4.925 3.232 -1.871", "O 8.130 3.235 -1.897", "Zn 2.332 8.076 -0.981", "O 0.295 8.076 -0.963", "Zn 2.353 1.615 -0.986", "O 0.329 1.615 -0.968", "Zn 2.377 4.855 -0.978", "O 0.346 4.851 -0.964", "Mg 7.549 8.075 -0.967", "O 5.553 8.096 -0.977", "Zn 7.543 1.624 -0.984", "O 5.513 1.614 -0.964", "Zn 7.537 4.844 -0.983", "O 5.505 4.853 -0.967", "Zn 0.376 8.066 1.003", "O 2.400 8.085 0.978", "Zn 0.378 1.618 0.995", "O 2.405 1.605 0.977", "Zn 0.393 4.854 1.001", "O 2.419 4.852 0.984", "Zn 5.585 8.087 0.990", "O 7.613 8.066 0.985", "Zn 5.566 1.617 0.997", "O 7.592 1.609 0.982", "Zn 5.553 4.840 0.994", "O 7.581 4.851 0.978", "Mg 2.994 9.693 1.890", "O -0.189 9.694 1.918", "Zn 2.989 3.221 1.886", "O -0.204 3.235 1.906", "Zn 3.007 6.476 1.887", "O -0.221 6.457 1.917", "Zn 8.183 9.689 1.896", "O 4.957 9.693 1.900", "Zn 8.175 3.233 1.880", "O 4.970 3.228 1.912", "Mg 8.173 6.451 1.903", "O 4.990 6.470 1.908"]}, "run_times": ["r²SCAN+rVV10 relaxation of the unit cell, with starts or steps proposed by the learned potential PET-MAD, and its Berry phases (4 atoms): 22 s on 8 vCPUs (AMD EPYC).", "r²SCAN+rVV10 relaxations and elastic bands of a clean wall in the DFT code, with starts or steps proposed by the learned potential PET-MAD (36 atoms): 310 s on 8 vCPUs (AMD EPYC).", "r²SCAN+rVV10 single points, with a search for lower electronic states (36 atoms): 49 s on 8 vCPUs (AMD EPYC).", "r²SCAN+rVV10 relaxations of the alloy's two single domains, in the DFT code, with starts or steps proposed by the learned potential PET-MAD (216 atoms): 203 s on 16 vCPUs (AMD EPYC).", "r²SCAN+rVV10 relaxations of the alloy with the wall at one place, in the DFT code, with starts or steps proposed by the learned potential PET-MAD, 5 runs (216 atoms): 139 to 169 s each on 16 vCPUs (AMD EPYC).", "r²SCAN+rVV10 elastic bands of one step of the wall, in the DFT code, with starts or steps proposed by the learned potential PET-MAD, 3 runs (216 atoms): 950 to 1,663 s each on 16 vCPUs (AMD EPYC).", "r²SCAN+rVV10 single points, with a search for lower electronic states (216 atoms): 896 s on 16 vCPUs (AMD EPYC).", "r²SCAN relaxation of the unit cell, with starts or steps proposed by the learned potential PET-MAD, and its Berry phases (4 atoms): 23 s on 8 vCPUs (AMD EPYC).", "r²SCAN single points, with a search for lower electronic states (216 atoms): 453 s on 16 vCPUs (AMD EPYC).", "PBEsol relaxation of the unit cell, with starts or steps proposed by the learned potential PET-MAD, and its Berry phases (4 atoms): 19 s on 8 vCPUs (AMD EPYC).", "PBEsol single points, with a search for lower electronic states (216 atoms): 454 s on 16 vCPUs (AMD EPYC).", "LDA relaxation of the unit cell, with starts or steps proposed by the learned potential PET-MAD, and its Berry phases (4 atoms): 22 s on 8 vCPUs (AMD EPYC).", "LDA single points, with a search for lower electronic states (216 atoms): 534 s on 16 vCPUs (AMD EPYC).", "HSE06 relaxation of the unit cell, with starts or steps proposed by the learned potential PET-MAD (4 atoms): 25 s on 8 vCPUs (AMD EPYC).", "HSE06 single points, with a search for lower electronic states (216 atoms): 231 s on one H200."]}